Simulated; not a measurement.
{"material": "amorphous Si₈₃P₁₇ oxide", "nominal_atomic_percent": {"O": 67.59, "P": 5.51, "Si": 26.9}, "how_its_cells_were_made": "The learned potential PET-MAD-S 1.6 cooled 6 melts of about 101 atoms (starting temperature 4400 to 4500 K) at 98 to 99 K/ps, with its pressure corrected to DFT's, to 45% of their starting temperature, and then to 300 K in a few ps. VASP, in r²SCAN+rVV10 without spin, then relaxed each glass's atoms and volume at 0 K. Springs kept the hot anions from pairing. So fast a quench leaves more disorder than a real glass has, and the composition may really crystallise or unmix.", "cell": "Number 3 of 6. One cell's values scatter about the glass's.", "atoms_in_the_cell": {"O": 66, "P": 4, "Si": 28}, "structure": {"method": "A learned potential's quench, last relaxed in r²SCAN+rVV10 by our DFT code.", "cubic_cell_side_angstrom": 11.241, "positions_angstrom": {"O": [[1.45, 9.09, 8.2], [2.39, 6.82, 2.93], [0.54, 6.09, 0.16], [10.78, 9.73, 6.33], [5.06, 6.31, 7.22], [9.98, 0.35, 8.29], [4.01, 3.15, 3.18], [5.85, 6.7, 9.71], [0.42, 1.94, 9.79], [9.26, 8.02, 5.32], [1.3, 6.55, 8.82], [0.04, 7.39, 6.7], [7.5, 8.67, 1.07], [8.63, 10.99, 6.15], [8.17, 7.06, 2.99], [0.94, 5.59, 4.69], [11.13, 4.46, 9.6], [5.34, 8.87, 2.54], [4.52, 5.13, 0.25], [9.48, 4.87, 6.41], [6.2, 8.59, 7.8], [2.06, 0.1, 9.21], [9.95, 2.25, 5.73], [4.55, 7.03, 4.73], [6.53, 4.19, 10.15], [9.78, 2.98, 8.13], [2.75, 7.48, 6.71], [4.01, 9.74, 8.59], [0.38, 8.39, 4.34], [1.5, 0.6, 0.52], [6.98, 4.25, 7.02], [5.71, 2.42, 8.2], [6.23, 1.97, 3.41], [1.75, 1.7, 2.65], [8.22, 2.19, 1.69], [10.9, 2.04, 1.41], [2.72, 10.88, 6.61], [9.37, 6.87, 0.69], [8.63, 1.05, 3.94], [7.52, 6.07, 5.23], [2.47, 4.73, 10.19], [2.87, 3.3, 1.01], [6.87, 6.09, 0.83], [6.38, 10.91, 8.92], [7.09, 10.98, 2.35], [3.09, 5.04, 6.05], [1.98, 3.17, 4.57], [7.71, 6.5, 7.81], [0.07, 11.02, 2.51], [6.71, 8.51, 4.67], [0.64, 3.91, 6.68], [5.33, 10.85, 6.6], [4.08, 0.88, 4.61], [9.17, 9.41, 8.53], [11.09, 6.31, 2.63], [5.84, 10.39, 0.22], [1.47, 4.5, 2.53], [4.2, 3.02, 10.19], [6.39, 1.6, 10.64], [8.34, 11.04, 10.57], [7.36, 1.87, 6.17], [10.94, 10.62, 10.42], [9.85, 4.39, 1.34], [5.13, 3.01, 5.62], [4.14, 9.54, 4.75], [9.34, 2.74, 10.66]], "P": [[3.48, 4.02, 11.12], [1.27, 5.93, 3.19], [0.68, 0.92, 1.85], [10.8, 8.37, 5.53]], "Si": [[10.48, 2.99, 9.55], [5.14, 8.45, 4.14], [8.68, 1.25, 5.52], [6.19, 7.02, 8.14], [6.39, 9.72, 1.61], [0.9, 0.47, 10.26], [10.53, 5.86, 1.17], [4.85, 2.25, 4.21], [7.52, 1.23, 2.81], [4.02, 10.88, 5.62], [9.61, 10.38, 7.25], [9.54, 2.83, 1.02], [6.27, 2.87, 6.74], [10.31, 3.5, 6.7], [5.78, 2.8, 9.76], [5.48, 10.01, 7.97], [7.93, 7.45, 4.53], [9.56, 10.63, 9.59], [2.55, 10.27, 8.12], [3.88, 6.47, 6.11], [1.03, 5.5, 9.99], [6.73, 0.03, 10.43], [7.98, 5.42, 6.63], [2.39, 3.18, 2.93], [7.95, 7.17, 1.4], [5.99, 5.56, 10.84], [1.7, 4.39, 5.54], [1.4, 7.6, 7.6]]}}, "density": {"method": "The volume that VASP's r²SCAN+rVV10 gave after the learned potential's quench.", "known_error": "It was 4% from the measured density (root mean square) in 45 oxide glasses and dense films.", "g_per_cm3": 2.3}, "thermal_conductivity": {"method": "Calculated by the harmonic theory of Allen and Feldman, in r²SCAN+rVV10 without spin, by our plane-wave PAW DFT code. That relaxed the cell's atoms again at its volume, to 0.003 eV/Å, and found its force constants by perturbation theory, at 500 eV and Γ. They were interpolated to 4×4×4 wavevectors, with the long-ranged forces of the Born charges. A mode's diffusivity sums its couplings to the others by the heat flux, and we gave that sum's delta function a Gaussian's standard deviation of 1.5 meV, which is four spacings of the lower half of the modes. The modes have Bose–Einstein statistics, and the structure is frozen at every temperature. Anharmonicity, the long free paths of sound waves, any electrons' heat and a film's interfaces are left out.", "known_error": "It usually reads low, and it failed its check on films. For about 55 bulk oxide glasses at room temperature, it gave a median 0.8 of the measured value, and 0.65 to 1.1 for eight in ten. About a quarter of those were measured as diffusivities, which we multiplied by our own heat capacities. For 19 oxide and nitride films the median was 0.8 too, but that range was 0.5 to 1.6, and it predicted the changes between one laboratory's films no better than assuming none. In–Zn and In–Ga–Zn oxides read 0.45 to 0.75, and no oxide of Hf or Zr could be checked. Other temperatures are nearly unchecked, and the cold values can be much lower still, as Si₃N₄'s was at 100 K.", "at_300_k_w_per_m_k": 0.928, "along_x_y_and_z_at_300_k_w_per_m_k": [0.919, 0.844, 1.02], "by_temperature_w_per_m_k": {"100 K": 0.47, "150 K": 0.646, "200 K": 0.77, "250 K": 0.86, "300 K": 0.928, "400 K": 1.02, "500 K": 1.08, "600 K": 1.12}}, "dielectric_response": {"method": "Perturbation theory in r²SCAN+rVV10 by our DFT code, on a shifted 2×2×2 mesh, with the ions' part from the harmonic modes at Γ. One soft mode can dominate that part in a cell.", "known_error": "These weren't themselves checked against measurements. In 356 oxide cells both constants were a median 2% above those of a method in VASP, whose static constant erred by about 25% against measured oxides. That one was 1.6 to 1.8 times too high for five of nine films with much La or Zr, and only 0.4 to 0.6 of the four highest measured constants, those of Nb₂O₅, SrTa₂O₆, LaLuO₃ and a bismuth borate.", "electronic_dielectric_constant": 2.19, "static_dielectric_constant": 4.04, "mean_born_charges_e": {"O": -1.59, "P": 3.39, "Si": 3.26}}, "run_times": ["r²SCAN+rVV10 relaxation, perturbation theory with a field and Allen–Feldman sums in our DFT code (98 atoms): 413 s on 16 vCPUs (AMD EPYC)."]}